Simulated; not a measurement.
{"formula": "Pt2AlCrO8", "space_group": "Immm", "property": "plasma frequency and Fermi velocity", "method": {"name": "r²SCAN", "program": "The DFT code and BoltzTraP2 26.3.1", "known_error": "In our tests on 28 metals, its plasma frequencies missed the measured ones by 13% in the median and were mostly too high, most of all in the magnets Fe and FeSn, at 1.7 and 2.6 times the measured."}, "notes": ["BoltzTraP2 interpolated the bands from 729 irreducible k-points. The sums over the Fermi surface are at 300 K, without spin–orbit coupling. The plasma frequency is Drude's, unscreened. All electrons are taken to have one mean free path λ, which isn't calculated. Correlations that make electrons heavier are left out.", "These are the figures of the magnetic order that is given, and can change much with that order.", "The remaining notes are on the crystal's structure and ground state.", "Without a U, r²SCAN can turn an insulating oxide or halide with moments into a metal.", "r²SCAN can give a metal moments that are too large, or that the real one lacks, and can choose the wrong order."], "caution": "The crystal's structure or ground state is in some doubt; see the notes after the results.", "structure": {"cell": {"a": 6.036, "b": 6.28, "c": 6.328}, "sites": [["Pt", "4e", 0.2486, 0, 0], ["Al", "2c", 0.5, 0.5, 0], ["Cr", "2d", 0.5, 0, 0.5], ["O", "4i", 0, 0, 0.2017], ["O", "4j", 0.5, 0, 0.2013], ["O", "8n", 0.2505, 0.3131, 0]], "relaxed_in": "r²SCAN", "starting_structure": "a calculated one, made by putting other elements into a structure from the Materials Project or the Crystallography Open Database and relaxing it with the learned potential PET-OMat"}, "values": {"plasma_frequency_eV": 1.77, "rms_fermi_velocity_1e5_m_per_s": 1.96, "resistivity_times_mean_free_path_1e-16_ohm_m2": 32.9, "lowest_plasma_frequency_eV": 1.6, "highest_plasma_frequency_eV": 1.98, "resistivity_times_mean_free_path_along_best_axis_1e-16_ohm_m2": 26.0, "resistivity_times_mean_free_path_along_worst_axis_1e-16_ohm_m2": 38.6, "spin_polarisation_of_current_percent": 51}, "ground_state": {"method": "r²SCAN", "program": "dft", "energy_above_hull_meV_per_atom": 18, "magnetic_order": "ferromagnetic", "kind_of_order_is_decided_in_this_method": false}, "notes_on_the_results": {"notes": ["The plasma frequency is 1.98 eV along b, 1.70 along c and 1.60 along a, with a root mean square of 1.77.", "The resistivity times λ is 26.0 × 10⁻¹⁶ Ω m² along b, 37.3 along a and 38.6 along c, with a harmonic mean of 32.9.", "The mean plasma frequency is 1.54 eV for the majority spin and 0.88 eV for the minority spin, which add in squares. In these sums the two spins have 0.25 and 0.06 states per eV and atom, with root-mean-square velocities of 1.89 and 2.25 × 10⁵ m/s. With one relaxation time, the current's spin polarisation is 51%, in favour of the majority spin.", "The remaining notes are on the crystal's structure and ground state.", "The magnetic order is undecided, since the lowest states are too close to rank with confidence."]}, "run_times": {"this_property": ["r²SCAN single point with band energies, 5 runs (12 atoms, 768 k-points, spin-polarised): from 15 s (bands at 125 k-points) to 39 s (bands at 729 k-points) on 16 vCPUs (AMD EPYC), summing to 2.1 min.", "BoltzTraP2, band interpolation and Boltzmann transport, 3 runs (12 atoms, 7 bands): from 7 s (125 irreducible k-points) to 8 s (729 irreducible k-points) on 4 vCPUs (AMD EPYC), summing to 22 s.", "Together these used 35 vCPU-minutes."]}}